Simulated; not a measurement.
{"formula": "W4B3", "space_group": "C2/m", "property": "orbital make-up of the electronic states", "method": {"name": "r²SCAN, with Löwdin's projections of the states", "program": "our DFT code", "known_error": "In our tests on 61 crystals, our DFT code and VASP agreed within 0.05 eV on a centre and 1 point on a share nine times in ten, but another choice of orbitals often changes a share by 10 to 60% of itself, and typically moves a centre by 0.1 eV, or by 0.3 for an early metal's d and 0.7 for a metal's p."}, "notes": ["Our DFT code projects the states on free atoms' orbitals, made orthogonal by Löwdin's method, and our own script averages over energy, so counts and shares are approximate.", "A shell's centre is the mean energy of the middle 80% of its filled states, over all its element's atoms, and its marks are the means around their 10% and 90% points. Its count includes its share of the bonds, so a formally empty shell has one too.", "Energies are from the Fermi level, and states are counted down to −17 eV. A shell may have gaps between its marks, so its centre is a mean and needn't be a level. Weight in a distant band can pull a mark far out, and the centre too.", "Densities of states are of both spins, and are converged to about 5%, except beside narrow peaks and in dips. Those at the Fermi level are averaged over about 0.1 eV, so beside a steep edge they take in its tail.", "The rest of the states lies in shells that aren't named, such as most elements' outer s, or in no orbital, as between the atoms. Most metals' empty p shells aren't projected on, so their neighbours' counts and shares take in part of that weight.", "These states are calculated without spin–orbit coupling, which would split W 5d."], "structure": {"cell": {"a": 11.34, "b": 3.089, "c": 4.681, "beta": 100.93}, "sites": [["W", "4i", 0.1625, 0, 0.8296], ["W", "4i", 0.4243, 0, 0.7003], ["B", "2a", 0, 0, 0], ["B", "4i", 0.2346, 0, 0.3937]], "relaxed_in": "r²SCAN", "starting_structure": "a calculated one from the Alexandria database"}, "values": {"filled_shells": {"W 5d": {"electrons_per_atom": 4.9, "centre_eV": -3.89, "lower_mark_eV": -7.7, "upper_mark_eV": -1.0}, "B 2p": {"electrons_per_atom": 2.6, "centre_eV": -5.55, "lower_mark_eV": -9.6, "upper_mark_eV": -2.6}}, "states_at_the_fermi_level_per_eV_per_atom": 0.45, "mean_states_per_eV_per_atom_in_ranges_from_the_fermi_level": {"−1.5 to 0 eV": 0.31, "−0.3 to 0 eV": 0.41, "0 to 0.3 eV": 0.45, "0 to 1.5 eV": 0.53}, "shares_at_the_fermi_level_percent": {"W 5d": 87, "B 2p": 10, "the rest": 4}, "states_at_the_fermi_level_per_eV_per_atom_of_its_element": {"W 5d": 0.68, "B 2p": 0.1}}, "ground_state": {"method": "r²SCAN", "program": "our DFT code", "energy_above_hull_meV_per_atom": 106, "magnetic_order": "none"}, "notes_on_the_results": {"notes": ["Within 1.5 eV of the Fermi level the density of states, per eV and atom and averaged over about 0.1 eV, is highest (0.67) at the upper end of that range. Within 1.5 eV of the Fermi level it is lowest (0.21) at −1.35 eV."]}, "run_times": {"this_property": ["Our DFT code, r²SCAN single point with density of states (7 atoms, 1,152 k-points, 6,776-point k-mesh for the density of states): 35 s on 16 vCPUs (AMD EPYC)."]}}